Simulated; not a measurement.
{"formula": "Ti5RhPt2", "space_group": "P-4m2", "property": "optical response and colour of a metal", "method": {"name": "r²SCAN", "program": "dft", "known_error": "In our tests on 21 metals, its reflectance near 633 nm missed the measured one by 4 percentage points in the median, but by 19 to 28 in copper, TiN and AuAl₂, and in an earlier test by 38 in VN."}, "notes": ["The spectrum is that of independent particles, without local fields or spin–orbit coupling. The free electrons' damping isn't calculated, but taken as 0.1 eV. The transitions between bands are smeared by 0.1 eV, and their lifetimes, which would smooth peaks and dips, are left out.", "A reflectance is a flat surface's at normal incidence, and the colour is that of its mirror reflection in daylight. They and ε are means over polarisations. The film is free-standing and has that mean ε, and the sunlight is AM1.5G. The sphere is far smaller than the wavelength, and a value for a range is a mean over photon energy.", "The lowest plasmon is taken as the first energy at which ε₁ rises through zero with an ε₂ under 2, or under 5 if that zero is sharp. The strongest peak of energy loss can lie far higher. Over 8 eV ε₁ often grazes zero, so the plasmon can be many eV wide, and another zero could have counted. Its energy hasn't been tested against measurement."], "structure": {"cell": {"a": 4.97, "c": 4.986}, "sites": [["Ti", "1a", 0, 0, 0], ["Ti", "4k", 0.2516, 0.5, 0.2642], ["Rh", "1d", 0, 0, 0.5], ["Pt", "2g", 0, 0.5, 0.7753]], "relaxed_in": "r²SCAN", "starting_structure": "a guess, made by putting other elements into another crystal's structure, and relaxing or resizing it with learned potentials"}, "values": {"unscreened_plasma_energy_of_free_electrons_eV": 3.46, "least_unscreened_plasma_energy_over_polarisations_eV": 2.69, "polarisation_of_plasmon_and_onset": "across c", "lowest_plasmon_eV": 12.57, "interband_onset_eV": null, "reflectance_percent": {"450 nm": 53, "550 nm": 55, "633 nm": 57, "650 nm": 56}, "permittivity_at_633_nm": {"ε1": 0.53, "ε2": 25}, "interband_ε2": {"0.5 eV": 78, "0.75 eV": 56, "1 eV": 51, "1.25 eV": 40, "1.5 eV": 33, "2 eV": 25, "3 eV": 19, "5 eV": 11}, "colour_CIELAB": {"L*": 79, "a*": 2, "b*": 3, "C*": 3}, "sunlight_absorbed_by_an_opaque_piece_percent": 40, "daylight_through_a_10_nm_film_percent": 21, "width_of_hyperbolic_range_eV": 0.0, "absorption_of_a_small_sphere_in_water_um2_per_um3": {"400 to 700 nm": 12, "700 to 1350 nm": 4.1}, "mean_interband_ε2_from_800_to_2500_nm": 49}, "ground_state": {"method": "r²SCAN", "program": "dft", "energy_above_hull_meV_per_atom": 0, "magnetic_order": "none"}, "notes_on_the_results": {"notes": ["The free electrons' plasma energy is 3.46 eV (3.8 across c and 2.7 along c). The plasmon is given for light polarised across c, where the crystal conducts best. With the transitions between bands, the lowest plasmon lies at 12.57 eV, where that polarisation's ε₁ rises through zero and ε₂, with the free electrons' part, is 1.6.", "For light polarised across c, the ε₂ of the transitions between bands is already over 1 at 0.3 eV, the lowest energy that is looked at, so no onset is given. A clear window, in which it stays under 1 just above the plasmon, is looked for only where the plasmon lies under 5 eV.", "At 633 nm, by axis, ε is −2.8 + 26i across c and 7.2 + 21i along c. Depending on the polarisation, it reflects 60% across c and 50% along c, a contrast of 10 points.", "The absorption of a small sphere of it in water has no strong, clear peak between 0.5 and 5 eV, but rises to 48 μm² per μm³ by 5 eV. The sphere's plasmon needs ε₁ near −3.5 and a small ε₂.", "From 1.61 eV to 3.32 eV, ε₁ is negative for one polarisation and positive for another, and that is the widest of several such stretches. But to count as hyperbolic it has to be larger in size than ε₂ in both, and no such range is 0.05 eV wide. Within that stretch it comes nearest at 2.20 eV, where ε is −5.4 + 21i across c and 5.5 + 20i along c."]}, "run_times": {"this_property": ["r²SCAN single point with independent-particle optics (8 atoms, 432 k-points, 78 empty bands): 26 min on 4 vCPUs (AMD EPYC)."]}}